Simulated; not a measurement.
{"formula": "ZnCo3(P2O7)2", "space_group": "P2_1/c", "property": "orbital make-up of the electronic states", "method": {"name": "r²SCAN+U (U = 2.3 eV on Co), with Löwdin's projections of the states", "program": "our DFT code", "known_error": "In our tests on eleven compounds of Cr to Ni, VASP's U, which acts on other orbitals than our DFT code's, gave the d states 1 to 9 points more of the valence edge, in one made the lowest empty state another band's, and moved the d states' centre up by up to 0.4 eV and the anion's p down by up to 0.6 in the five where those were compared, while another choice of orbitals often changes a share by 10 to 60% of itself."}, "notes": ["Our DFT code projects the states on free atoms' orbitals, made orthogonal by Löwdin's method, and our own script averages over energy, so counts and shares are approximate.", "A shell's centre is the mean energy of the middle 80% of its filled states, over all its element's atoms, and its marks are the means around their 10% and 90% points. Its count includes its share of the bonds, so a formally empty shell has one too.", "What a shell has below the lowest energy that is counted, as in the 2s bands of N, O and F, is left out, so its count can be short.", "In our tests against measurement (in arXiv:1505.05245 and arXiv:2007.11150), r²SCAN put the d states of Zn and Cd 1.6 to 3.2 eV too high.", "Energies are from the valence-band top, and states are counted down to −12 eV, or −17 for Zn 3d. A shell may have gaps between its marks, so its centre is a mean and needn't be a level. Weight in a distant band can pull a mark far out, and the centre too.", "The U lowers the filled states of the shell that it acts on and raises the empty ones, so these figures depend on its size.", "The shares of the highest filled and the lowest empty state are means over any states that are degenerate with them. Those within 0.3 eV can differ, since a flatter band nearby can outweigh that state.", "The rest of the states lies in shells that aren't named, such as most elements' outer s, or in no orbital, as between the atoms. Most metals' empty p shells aren't projected on, so their neighbours' counts and shares take in part of that weight.", "The remaining notes are on the crystal's structure and ground state.", "In our tests on oxides, the gap in r²SCAN with a U missed measured ones by 0.5 eV on average, and was about as often too wide as too narrow.", "r²SCAN+U can choose the wrong magnetic order, or give one to a crystal that really has none."], "caution": "The crystal's structure or ground state is in some doubt; see the notes after the results.", "structure": {"cell": {"a": 7.283, "b": 7.283, "c": 9.687, "beta": 114.02}, "sites": [["Zn", "2a", 0, 0, 0], ["Co", "2b", 0.5, 0, 0], ["Co", "4e", 0.3159, 0.1269, 0.4771], ["P", "4e", 0.0865, 0.0995, 0.6954], ["P", "4e", 0.3618, 0.7011, 0.184], ["O", "4e", 0.1229, 0.2483, 0.5988], ["O", "4e", 0.1272, 0.5599, 0.8316], ["O", "4e", 0.1596, 0.5906, 0.1515], ["O", "4e", 0.2176, 0.1265, 0.8657], ["O", "4e", 0.2955, 0.618, 0.5988], ["O", "4e", 0.4768, 0.5848, 0.116], ["O", "4e", 0.4681, 0.7122, 0.3555]], "relaxed_in": "r²SCAN+U (U = 2.3 eV on Co)", "starting_structure": "a calculated one from the Materials Project"}, "values": {"filled_shells": {"Zn 3d": {"electrons_per_atom": 10.0, "centre_eV": -5.29, "lower_mark_eV": -6.2, "upper_mark_eV": -3.9}, "Co 3d": {"electrons_per_atom": 7.2, "centre_eV": -2.47, "lower_mark_eV": -5.4, "upper_mark_eV": -0.3}, "P 3p": {"electrons_per_atom": 1.1, "centre_eV": -6.2, "lower_mark_eV": -9.9, "upper_mark_eV": -2.8}, "O 2p": {"electrons_per_atom": 5.1, "centre_eV": -3.84, "lower_mark_eV": -7.6, "upper_mark_eV": -1.2}}, "shares_within_0.3_eV_of_the_valence_band_top_percent": {"Co 3d": 73, "O 2p": 26, "the rest": 1}, "shares_within_0.3_eV_of_the_conduction_band_bottom_percent": {"Co 3d": 95, "O 2p": 4, "the rest": 1}, "shares_of_the_highest_filled_state_percent": {"Co 3d": 68, "O 2p": 30, "the rest": 1}, "shares_of_the_lowest_empty_state_percent": {"Co 3d": 95, "O 2p": 3, "the rest": 1}}, "ground_state": {"method": "r²SCAN+U", "program": "our DFT code", "energy_above_hull_meV_per_atom": 51, "magnetic_order": "antiferromagnetic"}, "notes_on_the_results": {"notes": ["The remaining notes are on the crystal's structure and ground state.", "The electrons with a U may settle in several states, and this is the lowest that a search found in this cell."]}, "run_times": {"this_property": ["Our DFT code, r²SCAN+U single point with density of states (44 atoms, 48 k-points, 448-point k-mesh for the density of states, spin-polarised): 6.0 min on 16 vCPUs (AMD EPYC)."]}}